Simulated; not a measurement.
{"formula": "Tl4SiS4", "space_group": "Cc", "property": "point defect", "of": {"defect": "N on S's site", "site": ["S", "4a", 0.4693, 0.0641, 0.6211]}, "method": {"name": "HSE06 supercell at one k-point, with the atoms held where r²SCAN+rVV10 left them after a search in PBEsol, and corrected for its size", "program": "VASP 6.6.1, with our DFT code for the band gap and the permittivities, and pydefect 0.10.1 for the correction"}, "notes": ["Charges from +1 to −3 were calculated, in a supercell of 54 atoms whose images lie 11.2 Å apart. There, at one mean-value k-point, away from Γ, VASP relaxed 19 defect structures with PBEsol, and then, with r²SCAN+rVV10, the best at each charge that the defect held. A relaxation stops, often at its first step in the second functional, once it is predicted to gain under 4 meV more in the first or 8 meV in the second, and that gain is counted. One that runs out of steps may have up to 50 meV left. The size correction (after Kumagai and Oba) uses a static permittivity of 20 to 35 by axis. Of three sites it is on the one that is lowest at a charge of −1, by 0.07 and 0.09 eV in PBEsol. Its other charges were started only there, and on another site its levels may differ. Of the four sites that S has, only three were calculated.", "Only the nearest neighbours are listed, so longer bonds may be left out.", "In such a compound of Tl, HSE06's gap may be too wide as well as too narrow, and the levels' depths err with it.", "The remaining notes are on the crystal's structure and ground state.", "The gap in r²SCAN+rVV10 is typically 20 to 30% too narrow, by our tests.", "With spin–orbit coupling a gap in r²SCAN+rVV10 is usually too narrow, so it needn't be nearer the real one than the gap without."], "caution": "Some of these results are doubtful; see the notes after them.", "structure": {"cell": {"a": 12.526, "b": 11.184, "c": 7.513, "beta": 112.79}, "sites": [["Tl", "4a", 0, -0.0022, 0], ["Tl", "4a", 0.0902, 0.2909, 0.4738], ["Tl", "4a", 0.1625, 0.374, 0.9953], ["Tl", "4a", 0.2967, 0.1133, 0.9042], ["Si", "4a", 0.3731, 0.2102, 0.4487], ["S", "4a", 0.2066, 0.1475, 0.2644], ["S", "4a", 0.3523, 0.3484, 0.6271], ["S", "4a", 0.456, 0.2779, 0.2709], ["S", "4a", 0.4693, 0.0641, 0.6211]], "relaxed_in": "r²SCAN+rVV10", "starting_structure": "a calculated one from the Materials Project"}, "values": {"host_band_gap_eV": 2.44, "stable_charges": null, "transition_levels": [{"charges": "+1/-1", "above_valence_band_eV": null, "below_conduction_band_eV": null}]}, "ground_state": {"method": "r²SCAN+rVV10", "program": "our DFT code", "energy_above_hull_meV_per_atom": 0, "magnetic_order": "none"}, "notes_on_the_results": {"notes": ["VASP then ran HSE06 on four of the defect's structures and on the perfect cell, with the atoms held. Those are the states that were stable in r²SCAN or might become so, and the hybrid hasn't tested any other charge. The valence-band top is the perfect cell's highest level, moved by r²SCAN's step from its k-point to the true top, and the gap of 2.4 eV is HSE06's by our DFT code. These values leave out spin–orbit coupling, which narrows the ground state's gap by 0.27 eV.", "As the Fermi level rises through the gap, the defect's charge seems to go from +1 to −1. (+1/−1) isn't settled: at a charge of 0, its hole might trap itself in so polar a crystal, and no distortion that would trap it was calculated. Whatever that state's energy, the charges +1 and −1 cross 0.61 eV above the valence-band top and 1.84 eV below the conduction-band bottom, so the acceptor level is at least that deep. The charge of +1 may not be stable at all, since the state at a charge of 0 may lie lower.", "Counting from the valence-band top, the study from r²SCAN+rVV10's energies, in the same gap, has (+1/−1) unsettled at 0.49 eV.", "At a charge of −1, it has 1 Si at 1.69 Å, where S had 1 Si at 2.14 Å, and lies 0.5 Å off the site. At a charge of +1, it has 1 Si at 1.73 Å, where S had 1 Si at 2.14 Å, and lies 0.4 Å off the site, and one Tl atom has moved 1.6 Å towards the defect's site.", "Not every starting structure settled in the search for a distortion that traps a hole at a charge of −3, so a lower state at a charge of −2 may have been missed."], "on_the_method": {"known_error": "Only two deep acceptors' levels were checked, which were 0.06 and 0.13 eV deeper than measured."}}, "run_times": {"this_property": ["Our DFT code, r²SCAN single point (18 atoms, 24 k-points): 22 s on 4 vCPUs (AMD EPYC).", "Our DFT code, r²SCAN single point (18 atoms, 80 k-points): 15 s on 16 vCPUs (AMD EPYC).", "Our DFT code, r²SCAN single point with band energies, 3 runs (18 atoms, 24 k-points): from 13 s (bands at 27 k-points) to 25 s (bands at 68 k-points) on 16 vCPUs (AMD EPYC), summing to 58 s.", "Our DFT code, HSE06 single point with band energies (18 atoms, 3×3×3 k-mesh, bands at 3 k-points): 2.0 min on 16 vCPUs (AMD EPYC).", "Our DFT code, r²SCAN single point with band energies (18 atoms, 36 k-points, bands at 4 k-points): 28 s on 4 vCPUs (Intel Xeon).", "Our DFT code, r²SCAN DFPT Γ-point phonons, permittivity and Born charges with their ground state (18 atoms, 36 k-points, further k-points of its own for the field's response): 93 s on 16 vCPUs (Intel Xeon).", "Our DFT code, r²SCAN DFPT Γ-point phonons with their ground state (18 atoms, 120 k-points): 92 s on 16 vCPUs (AMD EPYC).", "pydefect, finite-size charge corrections, 24 runs: 2 to 4 s each on 4 vCPUs, summing to 60 s.", "Its runs, timed or not, include those on the perfect crystal, and the semilocal search for the defect's structures."]}}